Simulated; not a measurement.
{"material": "Si₀.₂₅Ge₀.₆₅₆₂₅Sn₀.₀₉₃₇₅/Ge on Ge(001)", "family": "junctions of silicon, germanium and tin", "design": {"substrate": "Ge", "face": "001", "first": "Si0.25Ge0.65625Sn0.09375", "second": "Ge"}, "junction": "Si₀.₂₅Ge₀.₆₅₆₂₅Sn₀.₀₉₃₇₅/Ge on Ge(001)", "substrate": "Ge", "face": "001", "method": "VASP. Each layer is strained to the substrate's lattice and relaxed in r²SCAN+rVV10. Its band edges are HSE06's, plus the shift that spin–orbit coupling gives the valence edge in r²SCAN. A superlattice of the two, relaxed in r²SCAN, lines them up. An alloy's conduction edge is the centre of its lowest unfolded valley. Its valence edge comes from the centre of its cell's three top levels, split again by the standard three-band formula, with its parents' calculated splitting under this strain and the cell's own strength of spin–orbit coupling.", "check_against_measurements": {"summary": "Against 19 measured junctions on (001), the barrier for holes missed by 0.10 eV on average, which passed narrowly. Most were measured by only one laboratory each, 17 have pure silicon as one side, and only three differ in tin, by up to 10%. The four barriers for electrons all join silicon to alloys with at most 35% germanium, so those in germanium-rich or tin alloys are unchecked, as are junctions of germanium with its tin alloys, the (110) face and the gaps.", "properties": {"barrier for holes": {"bar": "met", "least_change_taken_as_resolved": "0.2 eV"}, "barrier for electrons": {"bar": "missed, with only four measured junctions against the six needed, though those were 0.05 eV off on average", "least_change_taken_as_resolved": "0.2 eV"}}}, "limits": "The atoms are at rest and the interfaces abrupt. Each layer is taken as coherent and uniform, whether or not it could be grown so. This method's gaps are mostly too small, by up to about 0.3 eV in cubic III–V compounds, 0.5 in cubic II–VI ones and 0.9 in ZnO, so it can close a narrow gap that is really open. Against the centre of the top levels in cells of 256 atoms, in r²SCAN without spin–orbit coupling, an alloy's valence edge was mostly within 0.04 eV, but up to 0.12 too low in alloys of very unlike anions, whose highest, partly localised level lay up to 0.18 above it. The small cell also mixes the valleys, so the conduction edge can lie 0.3 eV above the cell's lowest level, and is then uncertain by about 0.1.", "definition": "A barrier is the step in energy that a carrier meets in passing from the first layer into the second, as the mean of the superlattice's two interfaces. For electrons it is the second layer's conduction edge less the first's, and for holes the first layer's valence edge less the second's.", "barriers_eV": {"HSE06": {"electrons": -0.047, "holes": -0.029}, "HSE06 with spin–orbit coupling": {"electrons": -0.047, "holes": -0.028}}, "alignment_as_calculated": "of type I, with both carriers in the second layer, though its smaller barrier is near enough to zero for the method's error to change the type", "first_layer": {"material": "Si0.25Ge0.65625Sn0.09375", "cell": "one special quasirandom structure of 32 atoms", "unstrained_a_by_Vegards_law_A": 5.678, "mean_strain_in_plane_percent": -0.49, "strain_along_growth_axis_percent": 0.38, "mean_tensile_stress_in_plane_GPa": -0.6, "mean_bond_lengths_A": {"Ge–Ge": 2.453, "Ge–Sn": 2.57, "Si–Ge": 2.411, "Si–Si": 2.387, "Si–Sn": 2.535, "Sn–Sn": 2.696}, "band_gap_eV": {"HSE06": 0.889, "HSE06 with spin–orbit coupling": 0.791}, "HSE06_valleys_above_conduction_edge_eV": {"L": [0.04, 0.01, 0.0, 0.0], "Δ": [0.0, 0.0, 0.02], "X": [0.09, 0.07, 0.1], "Γ": [0.38]}, "splitting_of_top_two_valence_bands_from_its_parents_under_this_strain_eV": 0.045, "small_cells_own_highest_level_above_the_valence_edge_eV": 0.039, "structure_before_relaxing": {"cell_A": [[7.99, 0.0, 0.0], [0.0, 7.99, 0.0], [0.0, 0.0, 11.409]], "symbols": ["Ge", "Ge", "Ge", "Ge", "Si", "Si", "Ge", "Sn", "Si", "Ge", "Ge", "Ge", "Ge", "Si", "Ge", "Ge", "Sn", "Ge", "Ge", "Ge", "Ge", "Si", "Si", "Sn", "Ge", "Ge", "Si", "Ge", "Ge", "Ge", "Si", "Ge"], "positions_A": [[0.0, 0.0, 0.713], [1.998, 0.0, 2.139], [1.998, 1.998, 3.565], [0.0, 1.998, 4.991], [0.0, 0.0, 6.418], [1.998, 0.0, 7.844], [1.998, 1.998, 9.27], [0.0, 1.998, 10.696], [0.0, 3.995, 0.713], [1.998, 3.995, 2.139], [1.998, 5.993, 3.565], [0.0, 5.993, 4.991], [0.0, 3.995, 6.418], [1.998, 3.995, 7.844], [1.998, 5.993, 9.27], [0.0, 5.993, 10.696], [3.995, 0.0, 0.713], [5.993, 0.0, 2.139], [5.993, 1.998, 3.565], [3.995, 1.998, 4.991], [3.995, 0.0, 6.418], [5.993, 0.0, 7.844], [5.993, 1.998, 9.27], [3.995, 1.998, 10.696], [3.995, 3.995, 0.713], [5.993, 3.995, 2.139], [5.993, 5.993, 3.565], [3.995, 5.993, 4.991], [3.995, 3.995, 6.418], [5.993, 3.995, 7.844], [5.993, 5.993, 9.27], [3.995, 5.993, 10.696]]}, "structure_after_relaxing": {"cell_A": [[7.99, 0.0, 0.0], [0.0, 7.99, 0.0], [0.0, 0.0, 11.399]], "symbols": ["Ge", "Ge", "Ge", "Ge", "Si", "Si", "Ge", "Sn", "Si", "Ge", "Ge", "Ge", "Ge", "Si", "Ge", "Ge", "Sn", "Ge", "Ge", "Ge", "Ge", "Si", "Si", "Sn", "Ge", "Ge", "Si", "Ge", "Ge", "Ge", "Si", "Ge"], "positions_A": [[-0.011, -0.091, 0.785], [1.909, -0.026, 2.252], [1.972, 2.015, 3.595], [0.001, 1.983, 5.061], [-0.008, -0.028, 6.435], [1.968, -0.039, 7.763], [1.961, 2.003, 9.028], [-0.026, 2.017, 10.679], [-0.011, 4.091, 0.772], [1.968, 4.034, 2.151], [1.974, 5.983, 3.637], [-0.028, 6.006, 5.032], [0.02, 4.018, 6.416], [1.983, 4.025, 7.764], [1.973, 5.975, 9.198], [-0.026, 5.969, 10.68], [4.003, -0.081, 0.781], [6.078, -0.05, 2.291], [6.018, 2.02, 3.607], [3.994, 1.998, 5.008], [4.007, -0.026, 6.435], [6.027, -0.039, 7.81], [6.023, 1.974, 9.049], [4.015, 2.073, 10.557], [4.009, 4.086, 0.759], [6.025, 4.06, 2.189], [6.016, 5.982, 3.643], [4.022, 5.991, 4.983], [3.981, 4.017, 6.417], [6.015, 4.022, 7.811], [6.015, 5.998, 9.223], [4.02, 5.924, 10.566]]}}, "second_layer": {"material": "Ge", "cell": "four atoms", "unstrained_a_by_Vegards_law_A": 5.65, "mean_strain_in_plane_percent": 0.0, "strain_along_growth_axis_percent": 0.0, "mean_tensile_stress_in_plane_GPa": -0.0, "mean_bond_lengths_A": {"Ge–Ge": 2.447}, "band_gap_eV": {"HSE06": 0.812, "HSE06 with spin–orbit coupling": 0.716}, "HSE06_valleys_above_conduction_edge_eV": {"L": [-0.0, -0.0, 0.0, 0.0], "Γ": [0.09], "Δ": [0.24, 0.24, 0.24], "X": [0.44, 0.44, 0.44]}, "r2SCAN_splitting_of_top_two_valence_bands_eV": 0.0, "structure_before_relaxing": {"cell_A": [[3.995, 0.0, 0.0], [0.0, 3.995, 0.0], [0.0, 0.0, 5.65]], "symbols": ["Ge", "Ge", "Ge", "Ge"], "positions_A": [[0.0, 0.0, 0.706], [1.998, 0.0, 2.119], [1.998, 1.998, 3.531], [0.0, 1.998, 4.944]]}, "structure_after_relaxing": {"cell_A": [[3.995, 0.0, 0.0], [0.0, 3.995, 0.0], [0.0, 0.0, 5.65]], "symbols": ["Ge", "Ge", "Ge", "Ge"], "positions_A": [[0.0, 0.0, 0.706], [1.998, 0.0, 2.119], [1.998, 1.998, 3.531], [0.0, 1.998, 4.944]]}}, "superlattice_before_relaxing": {"cell_A": [[7.99, 0.0, 0.0], [0.0, 7.99, 0.0], [0.0, 0.0, 34.048]], "symbols": ["Ge", "Ge", "Ge", "Ge", "Si", "Si", "Ge", "Sn", "Si", "Ge", "Ge", "Ge", "Ge", "Si", "Ge", "Ge", "Sn", "Ge", "Ge", "Ge", "Ge", "Si", "Si", "Sn", "Ge", "Ge", "Si", "Ge", "Ge", "Ge", "Si", "Ge", "Ge", "Ge", "Ge", "Ge", "Si", "Ge", "Ge", "Ge", "Sn", "Ge", "Ge", "Ge", "Ge", "Ge", "Si", "Ge", "Ge", "Ge", "Ge", "Ge", "Ge", "Ge", "Ge", "Ge", "Ge", "Ge", "Ge", "Ge", "Ge", "Ge", "Ge", "Ge", "Ge", "Ge", "Ge", "Ge", "Ge", "Ge", "Ge", "Ge", "Ge", "Ge", "Ge", "Ge", "Ge", "Ge", "Ge", "Ge", "Ge", "Ge", "Ge", "Ge", "Ge", "Ge", "Ge", "Ge", "Ge", "Ge", "Ge", "Ge", "Ge", "Ge", "Ge", "Ge"], "positions_A": [[7.979, 7.899, 0.785], [1.909, 7.964, 2.252], [1.972, 2.015, 3.595], [0.001, 1.983, 5.061], [7.982, 7.963, 6.435], [1.968, 7.951, 7.763], [1.961, 2.003, 9.028], [7.964, 2.017, 10.679], [7.979, 4.091, 0.772], [1.968, 4.034, 2.151], [1.974, 5.983, 3.637], [7.962, 6.006, 5.032], [0.02, 4.018, 6.416], [1.983, 4.025, 7.764], [1.973, 5.975, 9.198], [7.965, 5.969, 10.68], [4.003, 7.909, 0.781], [6.078, 7.941, 2.291], [6.018, 2.02, 3.607], [3.994, 1.998, 5.008], [4.007, 7.965, 6.435], [6.027, 7.951, 7.81], [6.023, 1.974, 9.049], [4.015, 2.073, 10.557], [4.009, 4.086, 0.759], [6.025, 4.06, 2.189], [6.016, 5.982, 3.643], [4.022, 5.991, 4.983], [3.981, 4.017, 6.417], [6.015, 4.022, 7.811], [6.015, 5.998, 9.223], [4.02, 5.924, 10.566], [7.979, 7.899, 12.184], [1.909, 7.964, 13.651], [1.972, 2.015, 14.994], [0.001, 1.983, 16.46], [7.979, 4.091, 12.171], [1.968, 4.034, 13.55], [1.974, 5.983, 15.036], [7.962, 6.006, 16.43], [4.003, 7.909, 12.18], [6.078, 7.941, 13.69], [6.018, 2.02, 15.006], [3.994, 1.998, 16.407], [4.009, 4.086, 12.158], [6.025, 4.06, 13.588], [6.016, 5.982, 15.042], [4.022, 5.991, 16.382], [7.99, 7.99, 17.804], [1.998, 7.99, 19.217], [1.998, 1.998, 20.629], [7.99, 1.998, 22.042], [7.99, 7.99, 23.454], [1.998, 7.99, 24.867], [1.998, 1.998, 26.279], [7.99, 1.998, 27.692], [7.99, 7.99, 29.104], [1.998, 7.99, 30.517], [1.998, 1.998, 31.929], [7.99, 1.998, 33.342], [7.99, 3.995, 17.804], [1.998, 3.995, 19.217], [1.998, 5.993, 20.629], [7.99, 5.993, 22.042], [7.99, 3.995, 23.454], [1.998, 3.995, 24.867], [1.998, 5.993, 26.279], [7.99, 5.993, 27.692], [7.99, 3.995, 29.104], [1.998, 3.995, 30.517], [1.998, 5.993, 31.929], [7.99, 5.993, 33.342], [3.995, 7.99, 17.804], [5.993, 7.99, 19.217], [5.993, 1.998, 20.629], [3.995, 1.998, 22.042], [3.995, 7.99, 23.454], [5.993, 7.99, 24.867], [5.993, 1.998, 26.279], [3.995, 1.998, 27.692], [3.995, 7.99, 29.104], [5.993, 7.99, 30.517], [5.993, 1.998, 31.929], [3.995, 1.998, 33.342], [3.995, 3.995, 17.804], [5.993, 3.995, 19.217], [5.993, 5.993, 20.629], [3.995, 5.993, 22.042], [3.995, 3.995, 23.454], [5.993, 3.995, 24.867], [5.993, 5.993, 26.279], [3.995, 5.993, 27.692], [3.995, 3.995, 29.104], [5.993, 3.995, 30.517], [5.993, 5.993, 31.929], [3.995, 5.993, 33.342]]}, "superlattice_after_relaxing": {"cell_A": [[7.99, 0.0, 0.0], [0.0, 7.99, 0.0], [0.0, 0.0, 34.048]], "symbols": ["Ge", "Ge", "Ge", "Ge", "Si", "Si", "Ge", "Sn", "Si", "Ge", "Ge", "Ge", "Ge", "Si", "Ge", "Ge", "Sn", "Ge", "Ge", "Ge", "Ge", "Si", "Si", "Sn", "Ge", "Ge", "Si", "Ge", "Ge", "Ge", "Si", "Ge", "Ge", "Ge", "Ge", "Ge", "Si", "Ge", "Ge", "Ge", "Sn", "Ge", "Ge", "Ge", "Ge", "Ge", "Si", "Ge", "Ge", "Ge", "Ge", "Ge", "Ge", "Ge", "Ge", "Ge", "Ge", "Ge", "Ge", "Ge", "Ge", "Ge", "Ge", "Ge", "Ge", "Ge", "Ge", "Ge", "Ge", "Ge", "Ge", "Ge", "Ge", "Ge", "Ge", "Ge", "Ge", "Ge", "Ge", "Ge", "Ge", "Ge", "Ge", "Ge", "Ge", "Ge", "Ge", "Ge", "Ge", "Ge", "Ge", "Ge", "Ge", "Ge", "Ge", "Ge"], "positions_A": [[7.981, 7.99, 0.768], [1.915, 8.0, 2.237], [1.972, 2.005, 3.631], [-0.002, 1.977, 5.078], [7.981, 7.95, 6.424], [1.967, 7.943, 7.746], [1.962, 2.0, 9.006], [7.966, 2.015, 10.661], [7.986, 3.993, 0.772], [1.965, 3.986, 2.163], [1.974, 5.984, 3.591], [7.962, 6.007, 4.996], [0.019, 4.028, 6.404], [1.983, 4.031, 7.75], [1.973, 5.977, 9.184], [7.965, 5.972, 10.66], [4.005, 7.991, 0.748], [6.076, 7.968, 2.273], [6.018, 2.011, 3.631], [3.997, 1.993, 5.024], [4.009, 7.952, 6.424], [6.028, 7.944, 7.796], [6.023, 1.97, 9.031], [4.014, 2.063, 10.541], [4.0, 3.995, 0.768], [6.028, 4.016, 2.183], [6.018, 5.978, 3.594], [4.024, 5.99, 4.947], [3.982, 4.025, 6.404], [6.014, 4.028, 7.801], [6.015, 6.002, 9.211], [4.019, 5.933, 10.547], [7.981, 7.896, 12.171], [1.902, 7.958, 13.652], [1.971, 2.036, 14.953], [0.002, 2.034, 16.408], [7.978, 4.096, 12.145], [1.973, 4.045, 13.512], [1.973, 5.965, 15.036], [7.961, 5.961, 16.437], [4.0, 7.905, 12.179], [6.084, 7.934, 13.682], [6.018, 2.033, 14.965], [3.993, 2.012, 16.356], [4.011, 4.091, 12.122], [6.021, 4.07, 13.555], [6.016, 5.971, 15.038], [4.023, 5.985, 16.386], [7.987, 7.999, 17.798], [2.001, 7.995, 19.207], [2.003, 1.995, 20.637], [7.993, 1.997, 22.053], [7.991, 7.99, 23.467], [2.001, 7.99, 24.878], [2.002, 1.992, 26.294], [7.991, 1.985, 27.696], [7.991, 7.992, 29.135], [1.989, 7.993, 30.569], [1.972, 2.026, 31.96], [7.981, 2.03, 33.421], [7.985, 3.99, 17.861], [2.01, 3.997, 19.234], [2.003, 6.001, 20.634], [7.99, 5.997, 22.046], [7.991, 3.999, 23.467], [1.999, 3.998, 24.885], [2.002, 6.0, 26.297], [7.991, 6.006, 27.7], [7.992, 3.994, 29.076], [1.968, 3.993, 30.511], [1.971, 5.966, 31.951], [7.99, 5.959, 33.42], [3.998, 8.0, 17.782], [5.989, 8.003, 19.214], [5.986, 1.993, 20.651], [3.991, 1.995, 22.06], [3.994, 7.99, 23.468], [5.989, 7.99, 24.877], [5.988, 1.993, 26.294], [3.995, 1.993, 27.72], [3.994, 7.992, 29.152], [6.001, 7.99, 30.564], [6.019, 2.028, 31.943], [4.004, 2.094, 33.307], [4.0, 3.991, 17.804], [5.979, 3.987, 19.245], [5.987, 6.001, 20.633], [3.995, 5.999, 22.053], [3.994, 3.998, 23.467], [5.991, 3.997, 24.884], [5.988, 6.0, 26.298], [3.994, 5.998, 27.722], [3.993, 3.995, 29.13], [6.022, 3.997, 30.504], [6.019, 5.964, 31.95], [3.995, 5.898, 33.306]]}, "run_times": ["r²SCAN+rVV10 relaxation of a strained layer in VASP, 2 runs (4 to 32 atoms): 76 to 1,787 s each on 16 vCPUs (AMD EPYC, Intel Xeon).", "r²SCAN and HSE06 levels of a strained layer in VASP, 2 runs (4 to 32 atoms): 237 to 2,769 s each on 16 vCPUs (AMD EPYC, Intel Xeon).", "r²SCAN levels of a strained layer, without and with spin–orbit coupling, in VASP, 2 runs (4 to 32 atoms): 44 to 860 s each on 16 vCPUs (AMD EPYC).", "r²SCAN relaxation of the superlattice in VASP (96 atoms): 1,200 s on 60 vCPUs (AMD EPYC)."]}